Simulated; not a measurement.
{"formula": "NaCdInCl4", "space_group": "P2_1/m", "property": "electric field gradients and quadrupole couplings", "method": {"name": "r²SCAN+rVV10", "program": "dft", "known_error": "In our tests on 74 crystals, 83 quadrupole couplings of various elements lay typically 10% from the measured ones, and within 25% four times in five, though small ones can be far off."}, "notes": ["The gradients are for atoms at rest. Vzz is the tensor's principal value of largest size. A coupling is the size of eQVzz/h, for the isotope's tabulated quadrupole moment Q (Stone, IAEA, INDC(NDS)-0833, 2021). A site's number counts its element's sites in the structure's order.", "Spin–orbit coupling is left out, which can move the gradients at and beside In. In our tests it moved some heavy elements' by next to nothing, and Bi's in Bi₂Se₃ by over half.", "The remaining notes are on the crystal's structure and ground state.", "The gap of a halide in r²SCAN+rVV10 is typically 25 to 35% too narrow, by our tests."], "caution": "Some of these results are doubtful; see the notes after them.", "values": {"sites": {"Na": {"Vzz_1e21_V_per_m2": -0.56, "asymmetry": 0.22, "isotope": "23Na", "quadrupole_coupling_size_MHz": 1.4, "highest_NQR_line_MHz": 0.707}, "Cd": {"Vzz_1e21_V_per_m2": -4.96, "asymmetry": 0.59}, "In": {"Vzz_1e21_V_per_m2": 3.4, "asymmetry": 1.0, "isotope": "115In", "quadrupole_coupling_size_MHz": 63.5, "highest_NQR_line_MHz": 9.67}, "Cl1": {"Vzz_1e21_V_per_m2": 11.7, "asymmetry": 0.07, "Vzz_axis": "towards a neighbouring Cd", "isotope": "35Cl", "quadrupole_coupling_size_MHz": 23.1, "highest_NQR_line_MHz": 11.5}, "Cl2": {"Vzz_1e21_V_per_m2": 11.9, "asymmetry": 0.04, "Vzz_axis": "towards a neighbouring Cd", "isotope": "35Cl", "quadrupole_coupling_size_MHz": 23.5, "highest_NQR_line_MHz": 11.7}, "Cl3": {"Vzz_1e21_V_per_m2": 7.49, "asymmetry": 0.18, "Vzz_axis": "towards a neighbouring Cd", "isotope": "35Cl", "quadrupole_coupling_size_MHz": 14.8, "highest_NQR_line_MHz": 7.44}}}, "structure": {"cell": {"a": 6.898, "b": 6.97, "c": 8.415, "beta": 107.31}, "sites": [["Na", "2e", 0.2074, 0.25, 0.0546], ["Cd", "2e", 0.7555, 0.25, 0.1743], ["In", "2e", 0.2355, 0.25, 0.5469], ["Cl", "2e", 0.5067, 0.25, 0.8963], ["Cl", "2e", 0.5534, 0.25, 0.3704], ["Cl", "4f", -0.0138, 0.4916, 0.7805]], "relaxed_in": "r²SCAN+rVV10", "starting_structure": "a calculated one from the Alexandria database"}, "ground_state": {"method": "r²SCAN+rVV10", "program": "dft", "energy_above_hull_meV_per_atom": 100, "magnetic_order": "none"}, "notes_on_the_results": {"notes": ["By Löwdin's projections, Cl1's p orbital along the axis of Vzz holds 1.76 electrons, and the two across it 1.95 each on average; Cl2's p orbital along the axis of Vzz holds 1.76 electrons, and the two across it 1.93 each on average; Cl3's p orbital along the axis of Vzz holds 1.83 electrons, and the two across it 1.90 each on average. These counts move charge from anions to cations, so they compare only between sites with like neighbours, and to about 0.03 electron. In our tests an imbalance of under 0.2 electron followed the gradient poorly.", "Where the asymmetry is near 1, Vzz's sign and axis say little."]}, "run_times": {"this_property": ["r²SCAN+rVV10 single point with electric field gradients (14 atoms, 96 k-points): 12 s on 16 vCPUs (Intel Xeon).", "r²SCAN+rVV10 single point (14 atoms, 96 k-points): 9 s on 16 vCPUs (Intel Xeon).", "Together these used 5.6 vCPU-minutes."]}}